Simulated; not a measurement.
{"formula": "ScAg3", "space_group": "Pmmn", "property": "electron–phonon coupling and superconductivity", "method": {"name": "Harmonic phonons and their coupling to the electrons by linear response in r²SCAN, without spin–orbit coupling, and then the isotropic Eliashberg equations, with an assumed μ* of 0.13, the conventional value (arXiv:cond-mat/9604124), which we take at the phonons' root mean square energy", "program": "dft", "known_error": "In our tests on 39 superconductors it gave 0.3 to 5.5 times the measured transition temperature, and typically 1.3 times, on 20 its λ was typically 1.5 times the value inferred from experiment, and a few metals that hardly superconduct, or don't, got transitions of up to 12 K."}, "notes": ["The mesh of phonons stands for a supercell 11 Å wide. The electrons' smearing of 0.4 eV, with which the phonons were calculated, can hide a weak charge-density wave. For the sums over the Fermi surface, the phonons and their coupling were interpolated onto a much denser mesh.", "A transition temperature of zero means that none was found down to 0.1 K."], "caution": "Some of these results are doubtful; see the notes after them.", "structure": {"origin_choice": 2, "cell": {"a": 4.853, "b": 5.895, "c": 5.057}, "sites": [["Sc", "2a", 0.25, 0.25, 0.1532], ["Ag", "2b", 0.25, 0.75, 0.1677], ["Ag", "4e", 0.25, 0.5028, 0.6611]], "relaxed_in": "r²SCAN", "starting_structure": "a calculated one from the Open Quantum Materials Database"}, "values": {"electron_phonon_coupling_lambda": 0.21, "lambda_by_the_element_that_moves": {"Sc": 0.06, "Ag": 0.14}, "three_lowest_branches_share_of_lambda_percent": 22, "most_strongly_coupled_share_of_the_zone_that_gives_half_of_lambda_percent": 45, "superconducting_temperature_K": 0.0, "superconducting_temperature_at_other_mu_star_K": {"0.10": 0, "0.16": 0}, "superconducting_temperature_anisotropic_K": 0.0, "sommerfeld_coefficient_with_phonon_enhancement_mJ_per_K2_per_mol_of_formula_units": 5.0, "states_of_both_spins_at_fermi_level_per_eV_per_atom": 0.44, "plasma_energy_eV": 4.6, "root_mean_square_fermi_speed_1e6_m_per_s": 0.57, "coupling_weighted_logarithmic_mean_phonon_energy_meV": 13, "coupling_weighted_root_mean_square_phonon_energy_meV": 17, "lambda_times_mean_square_phonon_energy_meV2": 58, "phonon_energy_below_which_half_of_lambda_lies_meV": 13, "highest_phonon_energy_meV": 26}, "ground_state": {"method": "r²SCAN", "program": "dft", "energy_above_hull_meV_per_atom": 18, "magnetic_order": "none"}, "notes_on_the_results": {"notes": ["With an eighth of the points on the mesh for the Fermi surface, λ comes out within 1%. The full mesh's density of states is within 3% of the converged one. The phonons' own mesh wasn't refined. At q = (0, 0.5, 0), q = (0, 0.5, 0.5), q = (0.5, 0.5, 0) and q = (0.5, 0.5, 0.5) in the reciprocal axes of the cell that is given, where a distortion would double the primitive cell, the phonons are merely interpolated, so an instability there could be missed.", "The remaining notes are on the crystal's structure and ground state.", "Learned potentials relaxed some other structures of this formula and put them higher, and DFT didn't calculate them, so one may still be lower."]}, "run_times": {"this_property": ["r²SCAN single point, 2 runs (8 atoms): 10 s (72 k-points) and 33 s (588 k-points) on 4 vCPUs (Intel Xeon).", "r²SCAN relaxation (8 atoms, 256 k-points, 2 steps): 10 s on 16 vCPUs (Intel Xeon).", "r²SCAN DFPT electron–phonon coupling with its ground state, Boltzmann resistivity and Eliashberg equations (8 atoms, 216 k-points, 8-point q-mesh, 4,096-point fine k- and q-mesh): 50 min on 60 vCPUs (Intel Xeon).", "Together these used 50 vCPU-hours."]}}